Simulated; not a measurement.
{"formula": "CeGaTe2", "space_group": "P2_1/m", "property": "relaxed structure and formation energy", "method": {"name": "r²SCAN+rVV10", "program": "dft", "known_error": "On compounds with a large volume per atom in our tests, it missed measured formation enthalpies by 0.06 eV per atom and volumes by 1.7% on average. Its competing phases and elements may have used any of our builds. Put on one zero, their energies agreed within 0.13 meV per atom in nine of ten, but about one magnetic run in fifty ended in another state."}, "notes": ["A learned potential took the relaxation's first steps, and DFT finished it. No distortion of lower symmetry was looked for, except any that an order of spins or orbitals brings, so the crystal may be unstable against one.", "The values with spin–orbit coupling rest on a further run, with no atom moved and the spins started along c. All the others leave it out.", "The hull is built from a list of measured and predicted phases of these elements, in the same method. Most of those were relaxed by a learned potential and then loosely by DFT, which in a few left the potential's cell as it was.", "A label such as Te1 counts that element's sites, in the structure's order.", "The formation energy is relative to fcc Ce, α-Ga and trigonal Te.", "Our list of phases has no other structure of this formula, so none was compared.", "r²SCAN leaves the 4f electron of trivalent Ce at the Fermi level, which can make an insulator a metal. A partly filled 4f shell has several states in r²SCAN, and a calculation can end in one that is up to 0.1 eV per atom above the lowest.", "Its gap is called direct or indirect in the zone of the magnetic cell, which is twice as large as the crystal's primitive cell and folds its bands.", "Beside the open 4f shell of trivalent Ce, Eu or Yb, the gap in r²SCAN+rVV10 usually opens at the 4f levels, and was 4 to 8 times too narrow in our tests on five oxides.", "r²SCAN+rVV10 can choose the wrong magnetic order, or give one to a crystal that really has none.", "The moment on Ce is the spin alone, without the orbital moment, which opposes the spin and is usually larger."], "caution": "Some of these results are doubtful; see the notes after them.", "values": {"formation_energy_eV_per_atom": -1.166, "energy_above_hull_meV_per_atom": 26, "cohesive_energy_eV_per_atom": 4.26, "band_gap_eV": 0.73, "gap_is_direct": false, "least_direct_gap_eV": 0.77, "density_g_per_cm3": 6.73, "volume_Å3_per_atom": 28.67, "magnetic_order": "antiferromagnetic", "kind_of_order_is_decided_in_this_method": true, "net_moment_μB_per_formula_unit": 0.0, "formation_energy_with_spin_orbit_eV_per_atom": -1.157, "band_gap_with_spin_orbit_eV": 0.69, "dimensions_of_bonding": 3, "is_polar": false, "nearest_neighbours_Å": {"Ga–Te": 2.7, "Ce–Ga": 3.23}, "neighbours": {"Ce": "2 Ga at 3.23 Å and 7 Te at 3.25 to 3.33 Å", "Ga": "5 Te (1 at 2.70, 2 at 3.09 and 2 at 3.16 Å) and 2 Ce at 3.23 Å", "Te1": "2 Ga at 3.09 Å and 4 Ce (2 at 3.25, 1 at 3.27 and 1 at 3.33 Å)", "Te2": "3 Ga (1 at 2.70 and 2 at 3.16 Å) and 3 Ce (2 at 3.27 and 1 at 3.32 Å)"}, "lowest_mixture_of_other_formulas": [{"formula": "Ce2Te3", "space_group": "Pnma", "share_of_atoms": 0.625, "formation_energy_eV_per_atom": -1.74, "structure_is_from": "the Materials Project"}, {"formula": "GaTe", "space_group": "C2/m", "share_of_atoms": 0.25, "formation_energy_eV_per_atom": -0.416, "structure_is_from": "the Materials Project"}, {"formula": "Ga", "share_of_atoms": 0.125}], "energy_above_that_mixture_meV_per_atom": 26}, "structure": {"cell": {"a": 6.243, "b": 4.455, "c": 8.8, "beta": 110.48}, "sites": [["Ce", "2e", 0.1361, 0.25, 0.2922], ["Ga", "2e", 0.2631, 0.25, 0.8128], ["Te", "2e", 0.7049, 0.25, 0.4216], ["Te", "2e", 0.7249, 0.25, 0.9298]], "relaxed_in": "r²SCAN+rVV10", "before_relaxation": {"source": "a calculated one from the Alexandria database", "space_group": "P2_1/m", "cell": {"a": 6.248, "b": 4.49, "c": 8.786, "beta": 110.6}, "sites": [["Ce", "2e", 0.1363, 0.25, 0.2933], ["Ga", "2e", 0.2564, 0.25, 0.8153], ["Te", "2e", 0.7059, 0.25, 0.4234], ["Te", "2e", 0.7274, 0.25, 0.9279]]}}, "notes_on_the_results": {"notes": ["Through its 7 Te, Ce shares edges with 8 Ce and 6 Ga, and corners with 2 Ce and 5 Ga. Through its 5 Te, Ga shares edges with 6 Ce and 4 Ga, and corners with 5 Ce.", "In its magnetic order, a distortion shifts atoms by up to 0.02 Å, which is averaged out in the structure that is given."]}, "run_times": {"relaxation_and_ground_state": ["The learned potential PET-MAD, first guess at the structure, which DFT may not use (8 atoms): 10 s on 4 vCPUs (AMD EPYC).", "r²SCAN+rVV10 single point, 6 runs (8 atoms, spin-polarised): from 93 s (60 k-points, light settings) to 3.8 min (50 k-points) on 4 vCPUs (Intel Xeon), summing to 15 min.", "r²SCAN+rVV10 single point, 10 runs (spin-polarised): from 28 s (16 atoms, 30 k-points, light settings) to 15 min (16 atoms, 105 k-points) on 16 vCPUs (Intel Xeon), summing to 33 min.", "r²SCAN+rVV10 relaxation (8 atoms, 96 k-points, spin-polarised, 6 steps): 5.3 min on 16 vCPUs (Intel Xeon).", "r²SCAN+rVV10 relaxation (16 atoms, 48 k-points, spin-polarised, 4 steps): 11 min on 32 vCPUs (Intel Xeon).", "r²SCAN+rVV10 single point (8 atoms, 48 k-points, light settings): 12 s on 4 vCPUs (Intel Xeon).", "r²SCAN+rVV10 single point, 3 runs (16 atoms, spin-polarised): from 12 s (24 k-points, light settings) to 55 s (100 k-points) on 16 vCPUs (Intel Xeon), summing to 85 s.", "r²SCAN+rVV10 relaxation (16 atoms, 48 k-points, spin-polarised, 6 steps): 52 s on 16 vCPUs (Intel Xeon).", "r²SCAN+rVV10 single point with band energies, 3 runs (16 atoms, spin-polarised): from 48 s (36 k-points, bands at 14 k-points) to 1.9 min (100 k-points, bands at 198 k-points) on 16 vCPUs (Intel Xeon), summing to 3.8 min.", "r²SCAN+rVV10+SOC single point with band energies (16 atoms, 36 k-points, bands at 14 k-points): 2.0 min on 16 vCPUs (Intel Xeon).", "Together these used 19 vCPU-hours."]}}